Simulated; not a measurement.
{"formula": "PbTe", "space_group": "Fm-3m", "property": "shifts of the vibrations at Γ with pressure", "method": {"name": "harmonic modes at Γ, from force constants by displacements in r²SCAN+rVV10, in cells with 2% less and more volume, with the shape and atoms relaxed", "program": "The DFT code, with our own scripts for the modes and their slopes", "known_error": "In our tests on 14 insulators without moments, half of 62 measured slopes, all under 10 cm⁻¹ per GPa, were met within 0.4, and nine in ten within 1.1."}, "notes": ["A Grüneisen parameter is −d ln ν/d ln V, and a slope is that times the frequency over the bulk modulus, both at zero pressure and 0 K.", "Under 50 cm⁻¹ neither a Grüneisen parameter nor a slope counts as a value, since a small error in the forces can change them much.", "In our tests, two codes' Grüneisen parameters differed by up to 0.15 for lines above 170 cm⁻¹, and mostly by up to 0.4 for those from 90 to 150, and none under 90 was compared. For a line near 90 cm⁻¹ that pressure softens fast, they were −5.9 and −4.4.", "Polar modes are taken at their transverse frequencies.", "The vibrations are calculated without spin–orbit coupling, which can shift them with such heavy atoms.", "The remaining notes are on the crystal's structure and ground state.", "The ground state's two gaps alone don't show whether spin–orbit coupling has inverted the bands.", "Without spin–orbit coupling, the gap in r²SCAN+rVV10 of a compound of Pb, Bi or Po can be far wider than the real one, as it is in PbTe and Bi₂Te₃.", "With spin–orbit coupling a gap in r²SCAN+rVV10 is usually too narrow, unless the bands are inverted, so it needn't be nearer the real one than the gap without."], "caution": "The crystal's structure or ground state is in some doubt; see the notes after the results.", "structure": {"cell": {"a": 6.491}, "sites": [["Pb", "4a", 0, 0, 0], ["Te", "4b", 0.5, 0.5, 0.5]], "relaxed_in": "r²SCAN+rVV10", "starting_structure": "a calculated one from the Materials Project"}, "values": {"highest_mode_slope_cm-1_per_GPa": null, "highest_mode_gruneisen_parameter": null, "least_gruneisen_parameter_of_modes_from_50_cm-1": null, "modes": [{"frequency_cm-1": 35, "symmetry": "T1u", "allowed_in": "infrared", "gruneisen_parameter": null, "slope_cm-1_per_GPa": null, "kinetic_energy_and_motion": "Te 62%, Pb 38%"}], "bulk_modulus_GPa": 45}, "measured": ["The measured highest zone-centre phonon that isn't an LO mode is 31.7 cm⁻¹, a transverse optical mode, at 300 K (quoted by Zhang et al., Physical Review B, 2009).", "A measured frequency includes anharmonicity, which a harmonic one leaves out, and a mode that the measurement doesn't see can lie higher.", "Measured: bulk modulus 41.3 GPa (cubic, from single-crystal elastic constants).", "Measured: bulk modulus 41.1 GPa (single crystal, 303.2 K, from single-crystal elastic constants)."], "ground_state": {"method": "r²SCAN+rVV10", "program": "dft", "energy_above_hull_meV_per_atom": 0, "magnetic_order": "none"}, "notes_on_the_results": {"notes": ["A separate calculation of its harmonic spectrum, by frozen waves, found no imaginary mode at its own wavevectors.", "The remaining notes are on the crystal's structure and ground state.", "The crystal's relaxation moved far from the starting structure.", "The crystal's relaxation began in space group Pnma with 8 atoms in the primitive cell, and ended within 0.03 Å of the higher symmetry of space group Fm-3m."]}, "run_times": {"this_property": ["r²SCAN+rVV10 relaxation in a fixed cell, 3 runs (2 atoms, 8×8×8 k-mesh, 1 step): 6 to 7 s each on 4 vCPUs (AMD EPYC), summing to 19 s.", "r²SCAN+rVV10 finite-difference Γ-point phonons with their ground state (2 atoms, 7×7×7 k-mesh): 12 s on 4 vCPUs (AMD EPYC).", "r²SCAN+rVV10 finite-difference Γ-point phonons with their ground state, 3 runs (2 atoms, 11×11×11 k-mesh): 7 to 9 s each on 16 vCPUs (AMD EPYC), summing to 24 s.", "Together these used 8.5 vCPU-minutes."]}}